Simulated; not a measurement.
{"material": "amorphous Si₄₁B₂₉Ca₁₆Y₁₄ oxide", "family": "silicate glasses and oxynitrides", "design": {"base": "Si", "second": "Y", "second_percent": 14, "third": "B", "third_percent": 29, "fourth": "Ca", "fourth_percent": 16, "nitrogen": 0}, "nominal_atomic_percent": {"B": 11.05, "Ca": 6.1, "O": 61.9, "Si": 15.62, "Y": 5.33}, "method": "One cell of this glass, which learned potentials quenched from the melt and DFT then relaxed. One cell's values scatter about the glass's. Springs kept the hot anions from pairing. So fast a quench leaves more disorder than a real glass has, and the composition may really crystallise or unmix. VASP then calculated the cells in r²SCAN+rVV10 at one k-point, without spin. A cell counts as relaxed if no force is over 0.15 eV/Å. A learned potential proposes how the ions follow a strain or a field, and directions in which it slides are pinned. That can leave one cell's modulus a fifth too high. The moduli are Voigt's averages, an upper bound. Neighbours are counted within 1.32 times the cation's usual distance to its three nearest anions, and their means are over the cations. The mean bond length averages each kind of bond's median. The formation energy is from the elements' crystals and molecules, whose runs had their own cutoff and k-meshes, with no correction. The electrons' responses are plain r²SCAN's. The spectrum is of independent electrons on a finer mesh, with the empty bands raised by HSE06's shift. Tauc's line is fitted where α is 30,000 to 200,000 per cm, and no gap is given where it ends well below the cells' lowest transitions. The index is at 633 nm, from ε∞ in a finite field, with that spectrum's dispersion.", "check_against_measurements": {"summary": "Against measurements on dense films and bulk glasses of oxides and oxynitrides, this method's mean error, and its root-mean-square error in a change, were: density 1% low and 5% (45 cases); Young's modulus 18% low and 21% (29 cases); index 1% high and 3% (34 cases); dielectric constant κ 3% low and 37% (76 cases); Tauc gap 13% low and 23% (31 cases, and 1 with no value). Over amorphous materials of all sorts, they were 1% high and 2% for 50 bond lengths, and 1% high and 13% for 53 coordination numbers. No formation energy or thermal conductivity was compared.", "properties": {"density": {"bar": "met", "least_change_taken_as_resolved": "12%"}, "Young's modulus": {"bar": "missed, with an error in a change of 21% (23% among films), against a bar of 11% and 64% for predicting no change", "least_change_taken_as_resolved": "26%"}, "refractive index": {"bar": "missed, with an error in a change of 4.1% among films, against a bar of 3.5% and 19% for predicting no change", "least_change_taken_as_resolved": "7%"}, "dielectric constant κ": {"bar": "missed, with an error in a change of 37% (45% among films), against a bar of 15% and 90% for predicting no change", "least_change_taken_as_resolved": "57%"}, "Tauc gap": {"bar": "missed, with an error in a change of 23%, against a bar of 9% and 39% for predicting no change", "least_change_taken_as_resolved": "26%"}, "mean bond length": {"bar": "missed, with an error in a change of 2.7% among films, against a bar of 2% and 22% for predicting no change", "least_change_taken_as_resolved": "4%"}, "mean coordination number": {"bar": "missed, with an error in a change of 13% (15% among films), against a bar of 10% and 69% for predicting no change", "least_change_taken_as_resolved": "17%"}}}, "atoms_in_the_cell": {"B": 11, "Ca": 6, "O": 62, "Si": 16, "Y": 5}, "density_g_per_cm3": 2.757, "youngs_modulus_gpa": 64.811, "mean_coordination": 4.447, "mean_bond_length_angstrom": 1.887, "formation_energy_ev_per_atom": -3.045, "static_dielectric_constant": 6.726, "refractive_index": 1.592, "tauc_gap_ev": 6.852, "bulk_modulus_gpa": 48.925, "shear_modulus_gpa": 25.332, "electronic_dielectric_constant": 2.499, "hse06_gap_between_levels_at_gamma_ev": 6.138, "failures": [], "structure_from_the_learned_potential": {"cubic_cell_side_angstrom": 11.094, "positions_angstrom": {"B": [[9.218, 4.315, 8.552], [10.897, 8.311, 7.472], [5.357, 3.866, 10.132], [3.531, 3.731, 8.38], [0.897, 6.107, 0.743], [3.575, 4.783, 3.428], [4.732, 3.459, 1.473], [6.32, 4.024, 5.605], [2.336, 0.34, 1.519], [4.292, 7.199, 2.814], [9.67, 2.631, 3.375]], "Ca": [[0.486, 5.845, 8.755], [2.202, 3.26, 0.016], [7.932, 6.454, 7.458], [8.247, 5.46, 3.228], [6.24, 1.782, 3.84], [1.99, 8.708, 1.077]], "O": [[3.143, 8.805, 5.907], [4.055, 9.577, 0.352], [7.546, 0.558, 5.146], [4.802, 3.865, 8.886], [1.417, 6.423, 2.003], [5.294, 9.741, 8.795], [4.247, 6.002, 3.536], [8.699, 5.273, 9.517], [10.316, 1.126, 6.957], [1.69, 0.598, 6.869], [7.612, 9.07, 3.587], [10.464, 3.846, 8.713], [3.401, 3.106, 7.131], [7.255, 3.742, 4.636], [5.899, 7.435, 7.625], [0.87, 1.578, 9.783], [5.971, 2.816, 6.323], [10.014, 3.816, 2.679], [8.452, 4.134, 7.45], [3.051, 1.368, 0.966], [7.667, 5.542, 1.062], [9.02, 1.669, 2.578], [4.485, 3.835, 0.139], [9.918, 8.575, 4.677], [3.429, 7.897, 8.42], [4.24, 1.395, 5.078], [3.777, 3.98, 2.343], [5.761, 5.185, 5.886], [5.607, 2.519, 1.793], [10.031, 6.614, 2.851], [5.908, 0.881, 9.994], [9.85, 0.441, 0.273], [7.065, 0.182, 7.61], [4.127, 7.202, 1.447], [0.355, 10.664, 4.903], [0.824, 8.56, 3.18], [2.741, 4.42, 4.425], [5.319, 7.548, 10.218], [7.673, 6.972, 5.078], [0.377, 4.8, 0.572], [9.854, 2.551, 4.656], [1.211, 10.973, 0.769], [0.293, 2.337, 1.05], [9.115, 3.502, 0.206], [4.553, 8.278, 3.551], [1.049, 4.529, 6.577], [2.68, 10.714, 2.589], [4.611, 0.947, 7.698], [10.104, 10.358, 2.636], [3.021, 6.314, 6.325], [10.875, 9.662, 7.285], [1.014, 6.35, 4.624], [9.936, 7.45, 7.809], [1.049, 6.927, 10.815], [7.717, 10.784, 1.546], [5.621, 9.812, 5.688], [1.086, 7.68, 7.409], [8.058, 9.266, 6.243], [5.591, 10.784, 2.866], [6.683, 3.892, 10.282], [6.337, 8.675, 1.323], [2.387, 4.038, 9.027]], "Si": [[10.418, 3.654, 1.114], [7.003, 10.5, 6.14], [6.778, 9.766, 2.437], [10.848, 9.613, 3.859], [4.52, 2.044, 6.523], [7.989, 4.657, 10.905], [2.633, 7.796, 7.005], [5.012, 8.164, 8.732], [9.203, 0.279, 1.764], [8.333, 8.422, 4.889], [5.735, 0.183, 8.582], [4.99, 8.282, 0.523], [1.907, 5.336, 5.53], [0.257, 1.01, 0.024], [0.412, 6.916, 3.243], [0.274, 11.033, 6.534]], "Y": [[5.235, 7.244, 5.516], [0.975, 2.534, 7.703], [5.05, 0.517, 0.772], [3.793, 10.362, 4.515], [8.533, 2.207, 6.289]]}}, "structure_relaxed_by_dft": {"cubic_cell_side_angstrom": 11.059, "positions_angstrom": {"B": [[9.187, 4.278, 8.551], [10.85, 8.253, 7.429], [5.345, 3.856, 10.069], [3.512, 3.76, 8.327], [0.903, 6.09, 0.735], [3.558, 4.763, 3.413], [4.727, 3.449, 1.453], [6.313, 4.029, 5.588], [2.329, 0.344, 1.517], [4.275, 7.166, 2.807], [9.632, 2.628, 3.389]], "Ca": [[0.483, 5.811, 8.731], [2.2, 3.257, 0.008], [7.886, 6.384, 7.425], [8.205, 5.464, 3.205], [6.223, 1.796, 3.831], [1.984, 8.69, 1.053]], "O": [[3.127, 8.758, 5.887], [4.052, 9.539, 0.355], [7.525, 0.553, 5.123], [4.788, 3.892, 8.822], [1.427, 6.391, 1.999], [5.261, 9.731, 8.778], [4.24, 5.976, 3.547], [8.695, 5.267, 9.506], [10.291, 1.1, 6.944], [1.705, 0.574, 6.871], [7.598, 9.044, 3.593], [10.433, 3.806, 8.699], [3.374, 3.121, 7.08], [7.24, 3.748, 4.611], [5.905, 7.441, 7.59], [0.88, 1.574, 9.751], [5.948, 2.807, 6.286], [9.985, 3.815, 2.69], [8.394, 4.088, 7.466], [3.044, 1.375, 0.963], [7.602, 5.529, 1.062], [8.98, 1.676, 2.579], [4.474, 3.802, 0.111], [9.91, 8.546, 4.669], [3.435, 7.853, 8.398], [4.209, 1.402, 5.041], [3.773, 3.984, 2.314], [5.769, 5.19, 5.905], [5.609, 2.514, 1.786], [9.999, 6.606, 2.812], [5.883, 0.927, 9.961], [9.804, 0.45, 0.268], [7.036, 0.195, 7.585], [4.114, 7.154, 1.436], [0.391, 10.634, 4.881], [0.836, 8.537, 3.155], [2.71, 4.392, 4.399], [5.334, 7.519, 10.183], [7.661, 6.939, 5.063], [0.366, 4.789, 0.559], [9.817, 2.54, 4.672], [1.204, 10.937, 0.768], [0.296, 2.332, 1.059], [9.071, 3.485, 0.223], [4.532, 8.257, 3.535], [1.008, 4.512, 6.558], [2.675, 10.676, 2.581], [4.579, 0.959, 7.667], [10.064, 10.333, 2.633], [3.006, 6.264, 6.314], [10.83, 9.604, 7.232], [1.005, 6.344, 4.617], [9.891, 7.381, 7.741], [1.062, 6.913, 10.771], [7.671, 10.763, 1.548], [5.599, 9.772, 5.678], [1.086, 7.647, 7.414], [8.044, 9.238, 6.236], [5.563, 10.749, 2.878], [6.672, 3.88, 10.219], [6.326, 8.628, 1.34], [2.37, 4.057, 8.988]], "Si": [[10.381, 3.649, 1.122], [6.981, 10.463, 6.122], [6.752, 9.732, 2.448], [10.829, 9.589, 3.84], [4.49, 2.049, 6.486], [7.955, 4.646, 10.874], [2.626, 7.75, 6.992], [5.013, 8.148, 8.708], [9.161, 0.289, 1.761], [8.328, 8.389, 4.886], [5.705, 0.205, 8.558], [4.985, 8.239, 0.525], [1.885, 5.306, 5.51], [0.252, 1.01, 0.026], [0.415, 6.896, 3.226], [0.29, 10.977, 6.514]], "Y": [[5.228, 7.24, 5.495], [0.971, 2.518, 7.678], [5.044, 0.514, 0.777], [3.765, 10.335, 4.505], [8.505, 2.175, 6.309]]}}, "run_times": ["melt and quench on the learned potential PET-MAD-S 1.6 (with VASP's single points, to correct its pressure), 6 runs (97 to 100 atoms): 2,785 to 4,744 s each on 4 vCPUs (AMD EPYC, Intel Xeon).", "r²SCAN+rVV10 relaxation in VASP, 6 runs (97 to 100 atoms): 370 to 1,322 s each on 16 vCPUs (AMD EPYC).", "r²SCAN response to a field in VASP, 4 runs (97 to 100 atoms): 1,595 to 1,890 s each on 16 vCPUs (AMD EPYC).", "r²SCAN response to a field in VASP (again, by damped steps, as the Born charges had missed their sum rule), 2 runs (97 to 100 atoms): 1,454 to 1,822 s each on 16 vCPUs (Intel Xeon).", "r²SCAN+rVV10 force constants in VASP, 4 runs (97 to 100 atoms): 502 to 1,000 s each on 16 vCPUs (AMD EPYC).", "r²SCAN+rVV10 elastic constants in VASP, 5 runs (97 to 100 atoms): 1,059 to 1,430 s each on 16 vCPUs (AMD EPYC).", "HSE06 levels in VASP, 4 runs (97 to 100 atoms): 213 to 255 s each on 16 vCPUs (AMD EPYC, Intel Xeon).", "r²SCAN optical spectrum in VASP, 4 runs (97 to 100 atoms): 455 to 691 s each on 16 vCPUs (AMD EPYC).", "r²SCAN+rVV10 elastic constants in VASP, with no result: 1,892 s on 16 vCPUs (AMD EPYC)."]}